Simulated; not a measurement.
{"formula": "Cs3AuIBr", "space_group": "P2_1/m", "property": "Mössbauer parameters", "of": {"nucleus": "197Au"}, "method": {"name": "r²SCAN+rVV10", "program": "dft", "known_error": "Those of linear gold(I) were 11 to 38% too small, and those of square-planar gold(III) up to 1.9 mm/s off, most of all where the measured one is near zero."}, "notes": ["Spin–orbit coupling is left out, which can move the gradients at and beside Au and I. In our tests it moved some heavy elements' by next to nothing, and Bi's in Bi₂Se₃ by over half.", "Where the asymmetry is near 1, the signs and Vzz's axis say little.", "The line was fitted to shifts from −1.47 to +2.45 mm/s, so one outside that range may be further off."], "caution": "The crystal's structure or ground state is in some doubt; see the notes after the results.", "structure": {"cell": {"a": 10.322, "b": 4.97, "c": 12.905, "beta": 113.25}, "sites": [["Cs", "2e", 0.0366, 0.25, 0.2433], ["Cs", "2e", 0.5787, 0.25, 0.3697], ["Cs", "2e", 0.6883, 0.25, 0.9576], ["Au", "2e", 0.0534, 0.25, 0.9842], ["I", "2e", 0.2792, 0.25, 0.7788], ["Br", "2e", 0.6807, 0.25, 0.6642]], "relaxed_in": "r²SCAN+rVV10", "starting_structure": "a calculated one from the Alexandria database"}, "values": {"sites": {"Au": {"isomer_shift_mm_per_s": null, "quadrupole_splitting_mm_per_s": 2.81, "Vzz_1e21_V_per_m2": 23.1, "asymmetry": 0.97}}}, "ground_state": {"method": "r²SCAN+rVV10", "program": "dft", "energy_above_hull_meV_per_atom": 96, "magnetic_order": "none"}, "notes_on_the_results": {"notes": ["The parameters are for atoms at rest. Velocities are for the γ ray of 77.3 keV. The splitting has the sign of eQVzz, for the ground level's tabulated quadrupole moment Q of +547 mb (Stone, IAEA, INDC(NDS)-0833, 2021).", "At Au the isomer shift comes out as +7.01 mm/s.", "At Au the asymmetry is so near 1 that the quadrupole splitting and Vzz have no sign.", "By Löwdin's projections in the DFT code, Au's d orbitals hold 9.78 electrons, and dxy + dx²−y² − (dxz + dyz)/2 − dz² is −0.01, with z along the axis of Vzz. These counts move charge from anions to cations, so they compare only between sites with like neighbours, and to about 0.03 electron. A positive imbalance makes Vzz more positive, but uneven p orbitals, which aren't counted, often outweigh it.", "The isomer shift is against a source in Pt, from the density at the nucleus by a straight line that is fitted to the measured shifts of 12 sites. It misses those by nearly a fifth of their range, so the shift isn't given as a value.", "The remaining notes are on the crystal's structure and ground state.", "In our tests on compounds of Rh, Ir, Pd, Pt or Au with oxygen or a halogen, so narrow a gap in r²SCAN+rVV10 was typically 45 to 65% narrower than HSE06's, which may itself be too wide."]}, "run_times": {"this_property": ["r²SCAN+rVV10 single point with electric field gradients (12 atoms, 72 k-points): 59 s on 4 vCPUs (Intel Xeon).", "r²SCAN+rVV10 single point (12 atoms, 72 k-points): 29 s on 16 vCPUs (Intel Xeon).", "Together these used 12 vCPU-minutes."]}}